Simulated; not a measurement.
{"formula": "Mg3V2Al18", "space_group": "Fd-3m", "property": "shifts of the vibrations at Γ with pressure", "method": {"name": "harmonic modes at Γ, from force constants by perturbation theory in r²SCAN, in cells with 2% less and more volume, with the shape and atoms relaxed", "program": "The DFT code, with our own scripts for the modes and their slopes", "known_error": "In our only test on a metal, Sb, the slope was nearly twice the measured one, while in 14 insulators without moments, half of 62 measured slopes, all under 10 cm⁻¹ per GPa, were met within 0.4."}, "notes": ["A Grüneisen parameter is −d ln ν/d ln V, and a slope is that times the frequency over the bulk modulus, both at zero pressure and 0 K.", "In our tests, two codes' Grüneisen parameters differed by up to 0.15 for lines above 170 cm⁻¹, and mostly by up to 0.4 for those from 90 to 150, and none under 90 was compared. For a line near 90 cm⁻¹ that pressure softens fast, they were −5.9 and −4.4.", "In our tests on 20 non-magnetic metals in r²SCAN, 1.5 times the k-points along each axis changed the highest line's Grüneisen parameter by 3% or less in 18, and by 10 and 14% in the other two.", "The k-points can move a metal's low modes far: in our tests a denser mesh raised one by half in one metal, and made a large imaginary one real in another."], "caution": "Some of these results are doubtful; see the notes after them.", "structure": {"origin_choice": 2, "cell": {"a": 14.478}, "sites": [["Mg", "8a", 0.125, 0.125, 0.125], ["Mg", "16c", 0, 0, 0], ["V", "16d", 0.5, 0.5, 0.5], ["Al", "48f", 0.4856, 0.125, 0.125], ["Al", "96g", 0.0584, 0.0584, 0.3257]], "relaxed_in": "r²SCAN", "starting_structure": "a calculated one from the Materials Project"}, "values": {"highest_mode_slope_cm-1_per_GPa": 7.2, "highest_mode_gruneisen_parameter": 1.6, "least_gruneisen_parameter_of_modes_from_50_cm-1": 0.3, "modes": [{"frequency_cm-1": 115, "symmetry": "T1u", "allowed_in": "infrared", "gruneisen_parameter": 3.0, "slope_cm-1_per_GPa": 3.7, "kinetic_energy_and_motion": "Mg 89%"}, {"frequency_cm-1": 126, "symmetry": "T2u", "allowed_in": "neither Raman nor infrared", "gruneisen_parameter": 1.2, "slope_cm-1_per_GPa": 1.6, "kinetic_energy_and_motion": "Al 94%"}, {"frequency_cm-1": 129, "symmetry": "T1g", "allowed_in": "neither Raman nor infrared", "gruneisen_parameter": 1.6, "slope_cm-1_per_GPa": 2.1, "kinetic_energy_and_motion": "Al 100%"}, {"frequency_cm-1": 137, "symmetry": "A2g", "allowed_in": "neither Raman nor infrared", "gruneisen_parameter": 0.3, "slope_cm-1_per_GPa": 0.5, "kinetic_energy_and_motion": "Al 100%"}, {"frequency_cm-1": 141, "symmetry": "T2g", "allowed_in": "Raman", "gruneisen_parameter": 2.2, "slope_cm-1_per_GPa": 3.4, "kinetic_energy_and_motion": "Mg 75%, Al 25%"}, {"frequency_cm-1": 150, "symmetry": "T2u", "allowed_in": "neither Raman nor infrared", "gruneisen_parameter": 1.4, "slope_cm-1_per_GPa": 2.2, "kinetic_energy_and_motion": "Al 60%, Mg 40%"}, {"frequency_cm-1": 151, "symmetry": "Eg", "allowed_in": "Raman", "gruneisen_parameter": 1.6, "slope_cm-1_per_GPa": 2.5, "kinetic_energy_and_motion": "Al 100%"}, {"frequency_cm-1": 154, "symmetry": "Eu", "allowed_in": "neither Raman nor infrared", "gruneisen_parameter": 1.7, "slope_cm-1_per_GPa": 2.8, "kinetic_energy_and_motion": "Al 80%"}, {"frequency_cm-1": 162, "symmetry": "Eu", "allowed_in": "neither Raman nor infrared", "gruneisen_parameter": 1.4, "slope_cm-1_per_GPa": 2.5, "kinetic_energy_and_motion": "Al 71%, Mg 29%"}, {"frequency_cm-1": 162, "symmetry": "T2g", "allowed_in": "Raman", "gruneisen_parameter": 1.7, "slope_cm-1_per_GPa": 2.9, "kinetic_energy_and_motion": "Al 86%"}, {"frequency_cm-1": 171, "symmetry": "T1u", "allowed_in": "infrared", "gruneisen_parameter": 1.84, "slope_cm-1_per_GPa": 3.4, "kinetic_energy_and_motion": "Al 57%, Mg 38%"}, {"frequency_cm-1": 176, "symmetry": "T2u", "allowed_in": "neither Raman nor infrared", "gruneisen_parameter": 1.26, "slope_cm-1_per_GPa": 2.4, "kinetic_energy_and_motion": "Al 78%, Mg 20%"}, {"frequency_cm-1": 177, "symmetry": "T1g", "allowed_in": "neither Raman nor infrared", "gruneisen_parameter": 1.2, "slope_cm-1_per_GPa": 2.3, "kinetic_energy_and_motion": "Al 100%"}, {"frequency_cm-1": 182, "symmetry": "T1u", "allowed_in": "infrared", "gruneisen_parameter": 1.89, "slope_cm-1_per_GPa": 3.7, "kinetic_energy_and_motion": "Al 72%, Mg 24%"}, {"frequency_cm-1": 185, "symmetry": "T1g", "allowed_in": "neither Raman nor infrared", "gruneisen_parameter": 1.46, "slope_cm-1_per_GPa": 2.9, "kinetic_energy_and_motion": "Al 100%"}, {"frequency_cm-1": 190, "symmetry": "T2g", "allowed_in": "Raman", "gruneisen_parameter": 1.67, "slope_cm-1_per_GPa": 3.4, "kinetic_energy_and_motion": "Al 94%"}, {"frequency_cm-1": 202, "symmetry": "A1u", "allowed_in": "neither Raman nor infrared", "gruneisen_parameter": 1.61, "slope_cm-1_per_GPa": 3.5, "kinetic_energy_and_motion": "Al 100%"}, {"frequency_cm-1": 207, "symmetry": "A2u", "allowed_in": "neither Raman nor infrared", "gruneisen_parameter": 1.64, "slope_cm-1_per_GPa": 3.6, "kinetic_energy_and_motion": "Mg 94%"}, {"frequency_cm-1": 208, "symmetry": "Eu", "allowed_in": "neither Raman nor infrared", "gruneisen_parameter": 2.14, "slope_cm-1_per_GPa": 4.8, "kinetic_energy_and_motion": "Mg 54%, Al 41%"}, {"frequency_cm-1": 208, "symmetry": "Eg", "allowed_in": "Raman", "gruneisen_parameter": 1.66, "slope_cm-1_per_GPa": 3.7, "kinetic_energy_and_motion": "Al 100%"}, {"frequency_cm-1": 209, "symmetry": "T1u", "allowed_in": "infrared", "gruneisen_parameter": 1.85, "slope_cm-1_per_GPa": 4.1, "kinetic_energy_and_motion": "Al 63%, Mg 37%"}, {"frequency_cm-1": 215, "symmetry": "T2g", "allowed_in": "Raman", "gruneisen_parameter": 1.94, "slope_cm-1_per_GPa": 4.5, "kinetic_energy_and_motion": "Al 97%"}, {"frequency_cm-1": 223, "symmetry": "T2u", "allowed_in": "neither Raman nor infrared", "gruneisen_parameter": 1.61, "slope_cm-1_per_GPa": 3.8, "kinetic_energy_and_motion": "Al 58%, Mg 27%, V 15%"}, {"frequency_cm-1": 226, "symmetry": "T1u", "allowed_in": "infrared", "gruneisen_parameter": 1.81, "slope_cm-1_per_GPa": 4.3, "kinetic_energy_and_motion": "Al 55%, Mg 35%"}, {"frequency_cm-1": 233, "symmetry": "T2u", "allowed_in": "neither Raman nor infrared", "gruneisen_parameter": 1.52, "slope_cm-1_per_GPa": 3.8, "kinetic_energy_and_motion": "Al 69%, V 28%"}, {"frequency_cm-1": 235, "symmetry": "T1g", "allowed_in": "neither Raman nor infrared", "gruneisen_parameter": 1.62, "slope_cm-1_per_GPa": 4.1, "kinetic_energy_and_motion": "Al 100%"}, {"frequency_cm-1": 245, "symmetry": "T2g", "allowed_in": "Raman", "gruneisen_parameter": 1.65, "slope_cm-1_per_GPa": 4.3, "kinetic_energy_and_motion": "Al 99%"}, {"frequency_cm-1": 247, "symmetry": "T1u", "allowed_in": "infrared", "gruneisen_parameter": 1.66, "slope_cm-1_per_GPa": 4.4, "kinetic_energy_and_motion": "Mg 59%, Al 35%"}, {"frequency_cm-1": 250, "symmetry": "T2u", "allowed_in": "neither Raman nor infrared", "gruneisen_parameter": 1.29, "slope_cm-1_per_GPa": 3.5, "kinetic_energy_and_motion": "Al 69%, V 29%"}, {"frequency_cm-1": 250, "symmetry": "A2u", "allowed_in": "neither Raman nor infrared", "gruneisen_parameter": 1.99, "slope_cm-1_per_GPa": 5.3, "kinetic_energy_and_motion": "Al 95%"}, {"frequency_cm-1": 252, "symmetry": "T1g", "allowed_in": "neither Raman nor infrared", "gruneisen_parameter": 1.5, "slope_cm-1_per_GPa": 4.0, "kinetic_energy_and_motion": "Al 100%"}, {"frequency_cm-1": 259, "symmetry": "A1g", "allowed_in": "Raman", "gruneisen_parameter": 1.87, "slope_cm-1_per_GPa": 5.2, "kinetic_energy_and_motion": "Al 100%"}, {"frequency_cm-1": 262, "symmetry": "T1u", "allowed_in": "infrared", "gruneisen_parameter": 1.54, "slope_cm-1_per_GPa": 4.3, "kinetic_energy_and_motion": "Al 78%, V 20%"}, {"frequency_cm-1": 266, "symmetry": "T1u", "allowed_in": "infrared", "gruneisen_parameter": 1.43, "slope_cm-1_per_GPa": 4.1, "kinetic_energy_and_motion": "V 65%, Al 34%"}, {"frequency_cm-1": 267, "symmetry": "Eu", "allowed_in": "neither Raman nor infrared", "gruneisen_parameter": 1.39, "slope_cm-1_per_GPa": 4.0, "kinetic_energy_and_motion": "V 54%, Al 46%"}, {"frequency_cm-1": 271, "symmetry": "Eg", "allowed_in": "Raman", "gruneisen_parameter": 1.71, "slope_cm-1_per_GPa": 5.0, "kinetic_energy_and_motion": "Al 100%"}, {"frequency_cm-1": 285, "symmetry": "T2u", "allowed_in": "neither Raman nor infrared", "gruneisen_parameter": 1.74, "slope_cm-1_per_GPa": 5.3, "kinetic_energy_and_motion": "Al 93%"}, {"frequency_cm-1": 288, "symmetry": "A2u", "allowed_in": "neither Raman nor infrared", "gruneisen_parameter": 1.99, "slope_cm-1_per_GPa": 6.1, "kinetic_energy_and_motion": "Al 95%"}, {"frequency_cm-1": 289, "symmetry": "T1u", "allowed_in": "infrared", "gruneisen_parameter": 1.61, "slope_cm-1_per_GPa": 5.0, "kinetic_energy_and_motion": "Al 91%"}, {"frequency_cm-1": 294, "symmetry": "Eu", "allowed_in": "neither Raman nor infrared", "gruneisen_parameter": 1.69, "slope_cm-1_per_GPa": 5.3, "kinetic_energy_and_motion": "Al 64%, V 34%"}, {"frequency_cm-1": 297, "symmetry": "T2g", "allowed_in": "Raman", "gruneisen_parameter": 1.63, "slope_cm-1_per_GPa": 5.2, "kinetic_energy_and_motion": "Al 100%"}, {"frequency_cm-1": 299, "symmetry": "A1g", "allowed_in": "Raman", "gruneisen_parameter": 2.04, "slope_cm-1_per_GPa": 6.5, "kinetic_energy_and_motion": "Al 100%"}, {"frequency_cm-1": 309, "symmetry": "T2g", "allowed_in": "Raman", "gruneisen_parameter": 1.81, "slope_cm-1_per_GPa": 6.0, "kinetic_energy_and_motion": "Al 100%"}, {"frequency_cm-1": 318, "symmetry": "A2u", "allowed_in": "neither Raman nor infrared", "gruneisen_parameter": 1.45, "slope_cm-1_per_GPa": 4.9, "kinetic_energy_and_motion": "V 96%"}, {"frequency_cm-1": 320, "symmetry": "T1u", "allowed_in": "infrared", "gruneisen_parameter": 1.62, "slope_cm-1_per_GPa": 5.5, "kinetic_energy_and_motion": "Al 64%, V 34%"}, {"frequency_cm-1": 321, "symmetry": "Eu", "allowed_in": "neither Raman nor infrared", "gruneisen_parameter": 1.67, "slope_cm-1_per_GPa": 5.7, "kinetic_energy_and_motion": "Al 98%"}, {"frequency_cm-1": 327, "symmetry": "Eg", "allowed_in": "Raman", "gruneisen_parameter": 1.75, "slope_cm-1_per_GPa": 6.1, "kinetic_energy_and_motion": "Al 100%"}, {"frequency_cm-1": 331, "symmetry": "T2g", "allowed_in": "Raman", "gruneisen_parameter": 1.67, "slope_cm-1_per_GPa": 5.9, "kinetic_energy_and_motion": "Al 100%"}, {"frequency_cm-1": 359, "symmetry": "T1g", "allowed_in": "neither Raman nor infrared", "gruneisen_parameter": 1.38, "slope_cm-1_per_GPa": 5.3, "kinetic_energy_and_motion": "Al 100%"}, {"frequency_cm-1": 366, "symmetry": "T1u", "allowed_in": "infrared", "gruneisen_parameter": 1.71, "slope_cm-1_per_GPa": 6.7, "kinetic_energy_and_motion": "Al 98%"}, {"frequency_cm-1": 384, "symmetry": "A1g", "allowed_in": "Raman", "gruneisen_parameter": 1.68, "slope_cm-1_per_GPa": 6.9, "kinetic_energy_and_motion": "Al 100%"}, {"frequency_cm-1": 388, "symmetry": "A2u", "allowed_in": "neither Raman nor infrared", "gruneisen_parameter": 1.7, "slope_cm-1_per_GPa": 7.0, "kinetic_energy_and_motion": "Al 100%"}, {"frequency_cm-1": 389, "symmetry": "T2u", "allowed_in": "neither Raman nor infrared", "gruneisen_parameter": 1.51, "slope_cm-1_per_GPa": 6.2, "kinetic_energy_and_motion": "Al 79%, V 21%"}, {"frequency_cm-1": 402, "symmetry": "T2g", "allowed_in": "Raman", "gruneisen_parameter": 1.47, "slope_cm-1_per_GPa": 6.3, "kinetic_energy_and_motion": "Al 100%"}, {"frequency_cm-1": 422, "symmetry": "T1u", "allowed_in": "infrared", "gruneisen_parameter": 1.6, "slope_cm-1_per_GPa": 7.2, "kinetic_energy_and_motion": "Al 71%, V 29%"}], "bulk_modulus_GPa": 94}, "ground_state": {"method": "r²SCAN", "program": "dft", "energy_above_hull_meV_per_atom": 0, "magnetic_order": "none"}, "notes_on_the_results": {"notes": ["If it's really a metal, free electrons largely hide the infrared lines.", "A separate calculation of its harmonic spectrum, by frozen waves, found no imaginary mode at its own wavevectors."]}, "run_times": {"this_property": ["r²SCAN relaxation in a fixed cell, 3 runs (46 atoms, 5×5×5 k-mesh, 3 steps): 16 to 36 s each on 16 vCPUs, summing to 81 s.", "r²SCAN DFPT Γ-point phonons with their ground state, 3 runs (46 atoms, 5×5×5 k-mesh): 38 to 74 min each on 16 vCPUs (AMD EPYC), summing to 2.7 h.", "Together these used 44 vCPU-hours."]}}